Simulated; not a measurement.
{"series": "Ions by the loss of X from Zr(OMe)X, in the gas", "what_changes": "the ligand X", "about": "These values are gathered from the members' own records, and the series may have further members that aren't given here. A pair of members is compared in the methods that have both. The methods disagree on it if two put it in opposite orders, each by more than any stated margin, and it's otherwise too close to tell if one is within that margin. Signs are counted likewise. A percentage is null where the mean size is within the margin. Agreement between methods doesn't show that they're right.", "quantities": [{"quantity": "the threshold at 0 K of dissociative attachment, with the electron on what is lost, in eV", "methods_and_checks": ["A threshold is the least energy that an electron has to bring for the parts at rest, with no barrier or resonance calculated, and a negative one means that the step gives out energy. Single points in PySCF, in a triple-zeta basis with diffuse functions (quadruple zeta for CCSD(T)), on ωB97X-D3(BJ) structures, with a shared spin–orbit shift and, unless the value is vertical, zero-point energy. A member may never have been made. Each ion has the lowest form that any start reached. Other isomers weren't searched for, and may lie lower. Thresholds of attachment aren't checked against measurements."], "members": [{"member": "e⁻ + Zr(MeCp)(OMe) → Zr(OMe) + MeCp⁻ (X = MeCp, methylcyclopentadienyl)", "note": "In the reference determinant of B2GP-PLYP-D3(BJ), Zr(OMe) is a mixture of spins (⟨S²⟩ is 0.95, against 0.75 for a pure doublet), which makes B2GP-PLYP-D3(BJ) less sure.", "ωB97M-V": 2.74, "PBE0-D3(BJ)": 3.04, "r²SCAN-D4": 2.97, "B2GP-PLYP-D3(BJ)": 2.94, "CCSD(T)": 2.76}, {"member": "e⁻ + ZrMe(OMe) → Zr(OMe) + CH3⁻ (X = Me)", "note": "The methods disagree on the spin of ZrMe(OMe): the singlet is lower in ωB97M-V, by up to 0.04 eV. The relaxed ZrMe(OMe) is taken as the triplet in every method. In the reference determinant of B2GP-PLYP-D3(BJ), Zr(OMe) is a mixture of spins (⟨S²⟩ is 0.95, against 0.75 for a pure doublet), which makes B2GP-PLYP-D3(BJ) less sure.", "ωB97M-V": 2.69, "PBE0-D3(BJ)": 3.05, "r²SCAN-D4": 2.99, "B2GP-PLYP-D3(BJ)": 2.81, "CCSD(T)": 2.56}, {"member": "e⁻ + ZrCl(OMe) → Zr(OMe) + Cl⁻ (X = Cl)", "note": "The singlet of ZrCl(OMe) lies too close to its triplet to be sure of its spin. In the reference determinant of B2GP-PLYP-D3(BJ), Zr(OMe) is a mixture of spins (⟨S²⟩ is 0.95, against 0.75 for a pure doublet), which makes B2GP-PLYP-D3(BJ) less sure.", "ωB97M-V": 1.49, "PBE0-D3(BJ)": 1.8, "r²SCAN-D4": 1.81, "B2GP-PLYP-D3(BJ)": 1.68, "CCSD(T)": 1.46}, {"member": "e⁻ + Zr(OMe)2 → Zr(OMe) + OCH3⁻ (X = OMe, methoxo)", "note": "The methods disagree on the spin of Zr(OMe)2: the triplet is lower in PBE0-D3(BJ) and r²SCAN-D4, by up to 0.05 eV. The relaxed Zr(OMe)2 is taken as the singlet in every method. In ωB97M-V, Zr(OMe)2 is a mixture of spins (⟨S²⟩ is 0.52, against 0.00 for a pure singlet), and no energy is corrected for that. Its own record has more doubts.", "ωB97M-V": 3.39, "PBE0-D3(BJ)": 3.5, "r²SCAN-D4": 3.49, "B2GP-PLYP-D3(BJ)": 3.48, "CCSD(T)": 3.38}], "agreement": {"margin": 0.05, "all methods": {"on_each_member's_sign": {"agree": 4, "disagree": 0}, "on_each_pair's_order": {"agree": 5, "disagree": 0, "too_close_to_tell": 1}}, "PBE0-D3(BJ) against ωB97M-V": {"on_each_member's_sign": {"agree": 4, "disagree": 0}, "on_each_pair's_order": {"agree": 5, "disagree": 0, "too_close_to_tell": 1}, "mean_difference": 0.27, "mean_absolute_difference_as_percent_of_the_mean_size": 10.5, "mean_absolute_difference_in_changes_between_members_as_percent_of_their_mean_size": 13.2}, "r²SCAN-D4 against ωB97M-V": {"on_each_member's_sign": {"agree": 4, "disagree": 0}, "on_each_pair's_order": {"agree": 5, "disagree": 0, "too_close_to_tell": 1}, "mean_difference": 0.238, "mean_absolute_difference_as_percent_of_the_mean_size": 9.2, "mean_absolute_difference_in_changes_between_members_as_percent_of_their_mean_size": 12.7}, "B2GP-PLYP-D3(BJ) against ωB97M-V": {"on_each_member's_sign": {"agree": 4, "disagree": 0}, "on_each_pair's_order": {"agree": 5, "disagree": 0, "too_close_to_tell": 1}, "mean_difference": 0.15, "mean_absolute_difference_as_percent_of_the_mean_size": 5.8, "mean_absolute_difference_in_changes_between_members_as_percent_of_their_mean_size": 7.0}, "CCSD(T) against ωB97M-V": {"on_each_member's_sign": {"agree": 4, "disagree": 0}, "on_each_pair's_order": {"agree": 5, "disagree": 0, "too_close_to_tell": 1}, "mean_difference": -0.0375, "mean_absolute_difference_as_percent_of_the_mean_size": 1.8, "mean_absolute_difference_in_changes_between_members_as_percent_of_their_mean_size": 8.2}}}, {"quantity": "the threshold at 0 K of dissociative ionisation, in eV", "methods_and_checks": ["A threshold is the least energy that an electron has to bring for the parts at rest, with no barrier or resonance calculated, and a negative one means that the step gives out energy. Single points in PySCF, in a triple-zeta basis with diffuse functions (quadruple zeta for CCSD(T)), on ωB97X-D3(BJ) structures, with a shared spin–orbit shift and, unless the value is vertical, zero-point energy. A member may never have been made. Each ion has the lowest form that any start reached. Other isomers weren't searched for, and may lie lower. The check that follows covers only the members that are marked as within it. On 16 measured thresholds of dissociative ionisation (of halomethanes, three hydrides and three carbonyls), ωB97M-V is off by a mean of 0.25 eV (2.1%), which passes the limit of 3% that was set beforehand, as do its trends."], "members": [{"member": "e⁻ + Zr(MeCp)(OMe) → Zr(OMe)⁺ + MeCp + 2 e⁻ (X = MeCp, methylcyclopentadienyl)", "ωB97M-V": 10.35, "PBE0-D3(BJ)": 10.36, "r²SCAN-D4": 10.23, "B2GP-PLYP-D3(BJ)": 10.5, "CCSD(T)": 10.55}, {"member": "e⁻ + ZrMe(OMe) → Zr(OMe)⁺ + CH3 + 2 e⁻ (X = Me)", "note": "The methods disagree on the spin of ZrMe(OMe): the singlet is lower in ωB97M-V, by up to 0.04 eV. The relaxed ZrMe(OMe) is taken as the triplet in every method.", "ωB97M-V": 8.76, "PBE0-D3(BJ)": 8.75, "r²SCAN-D4": 8.62, "B2GP-PLYP-D3(BJ)": 8.66, "CCSD(T)": 8.74}, {"member": "e⁻ + ZrCl(OMe) → Zr(OMe)⁺ + Cl + 2 e⁻ (X = Cl)", "note": "The singlet of ZrCl(OMe) lies too close to its triplet to be sure of its spin.", "ωB97M-V": 11.09, "PBE0-D3(BJ)": 11.09, "r²SCAN-D4": 11.14, "B2GP-PLYP-D3(BJ)": 11.08, "CCSD(T)": 11.12}, {"member": "e⁻ + Zr(OMe)2 → Zr(OMe)⁺ + OCH3 + 2 e⁻ (X = OMe, methoxo)", "note": "The methods disagree on the spin of Zr(OMe)2: the triplet is lower in PBE0-D3(BJ) and r²SCAN-D4, by up to 0.05 eV. The relaxed Zr(OMe)2 is taken as the singlet in every method. In ωB97M-V, Zr(OMe)2 is a mixture of spins (⟨S²⟩ is 0.52, against 0.00 for a pure singlet), and no energy is corrected for that.", "ωB97M-V": 10.86, "PBE0-D3(BJ)": 10.65, "r²SCAN-D4": 10.63, "B2GP-PLYP-D3(BJ)": 10.87, "CCSD(T)": 11.05}], "agreement": {"margin": 0.05, "all methods": {"on_each_member's_sign": {"agree": 4, "disagree": 0}, "on_each_pair's_order": {"agree": 6, "disagree": 0}}, "PBE0-D3(BJ) against ωB97M-V": {"on_each_member's_sign": {"agree": 4, "disagree": 0}, "on_each_pair's_order": {"agree": 6, "disagree": 0}, "mean_difference": -0.0525, "mean_absolute_difference_as_percent_of_the_mean_size": 0.6, "mean_absolute_difference_in_changes_between_members_as_percent_of_their_mean_size": 8.9}, "r²SCAN-D4 against ωB97M-V": {"on_each_member's_sign": {"agree": 4, "disagree": 0}, "on_each_pair's_order": {"agree": 6, "disagree": 0}, "mean_difference": -0.11, "mean_absolute_difference_as_percent_of_the_mean_size": 1.3, "mean_absolute_difference_in_changes_between_members_as_percent_of_their_mean_size": 11.5}, "B2GP-PLYP-D3(BJ) against ωB97M-V": {"on_each_member's_sign": {"agree": 4, "disagree": 0}, "on_each_pair's_order": {"agree": 6, "disagree": 0}, "mean_difference": 0.0125, "mean_absolute_difference_as_percent_of_the_mean_size": 0.7, "mean_absolute_difference_in_changes_between_members_as_percent_of_their_mean_size": 10.3}, "CCSD(T) against ωB97M-V": {"on_each_member's_sign": {"agree": 4, "disagree": 0}, "on_each_pair's_order": {"agree": 6, "disagree": 0}, "mean_difference": 0.1, "mean_absolute_difference_as_percent_of_the_mean_size": 1.1, "mean_absolute_difference_in_changes_between_members_as_percent_of_their_mean_size": 10.9}}}, {"quantity": "the threshold at 0 K of dissociative attachment, with the electron on what remains, in eV", "methods_and_checks": ["A threshold is the least energy that an electron has to bring for the parts at rest, with no barrier or resonance calculated, and a negative one means that the step gives out energy. Single points in PySCF, in a triple-zeta basis with diffuse functions (quadruple zeta for CCSD(T)), on ωB97X-D3(BJ) structures, with a shared spin–orbit shift and, unless the value is vertical, zero-point energy. A member may never have been made. Each ion has the lowest form that any start reached. Other isomers weren't searched for, and may lie lower. Thresholds of attachment aren't checked against measurements."], "members": [{"member": "e⁻ + Zr(MeCp)(OMe) → Zr(OMe)⁻ + MeCp (X = MeCp, methylcyclopentadienyl)", "note": "In the reference determinant of B2GP-PLYP-D3(BJ), Zr(OMe)⁻ is a mixture of spins (⟨S²⟩ is 2.29, against 2.00 for a pure triplet), which makes B2GP-PLYP-D3(BJ) less sure.", "ωB97M-V": 4.0, "PBE0-D3(BJ)": 4.05, "r²SCAN-D4": 3.96, "B2GP-PLYP-D3(BJ)": 4.37, "CCSD(T)": 4.09}, {"member": "e⁻ + ZrMe(OMe) → Zr(OMe)⁻ + CH3 (X = Me)", "note": "The methods disagree on the spin of ZrMe(OMe): the singlet is lower in ωB97M-V, by up to 0.04 eV. The relaxed ZrMe(OMe) is taken as the triplet in every method. In the reference determinant of B2GP-PLYP-D3(BJ), Zr(OMe)⁻ is a mixture of spins (⟨S²⟩ is 2.29, against 2.00 for a pure triplet), which makes B2GP-PLYP-D3(BJ) less sure.", "ωB97M-V": 2.41, "PBE0-D3(BJ)": 2.44, "r²SCAN-D4": 2.35, "B2GP-PLYP-D3(BJ)": 2.54, "CCSD(T)": 2.28}, {"member": "e⁻ + ZrCl(OMe) → Zr(OMe)⁻ + Cl (X = Cl)", "note": "The singlet of ZrCl(OMe) lies too close to its triplet to be sure of its spin. In the reference determinant of B2GP-PLYP-D3(BJ), Zr(OMe)⁻ is a mixture of spins (⟨S²⟩ is 2.29, against 2.00 for a pure triplet), which makes B2GP-PLYP-D3(BJ) less sure.", "ωB97M-V": 4.75, "PBE0-D3(BJ)": 4.79, "r²SCAN-D4": 4.87, "B2GP-PLYP-D3(BJ)": 4.96, "CCSD(T)": 4.66}, {"member": "e⁻ + Zr(OMe)2 → Zr(OMe)⁻ + OCH3 (X = OMe, methoxo)", "note": "The methods disagree on the spin of Zr(OMe)2: the triplet is lower in PBE0-D3(BJ) and r²SCAN-D4, by up to 0.05 eV. The relaxed Zr(OMe)2 is taken as the singlet in every method. In ωB97M-V, Zr(OMe)2 is a mixture of spins (⟨S²⟩ is 0.52, against 0.00 for a pure singlet), and no energy is corrected for that. Its own record has more doubts.", "ωB97M-V": 4.51, "PBE0-D3(BJ)": 4.35, "r²SCAN-D4": 4.37, "B2GP-PLYP-D3(BJ)": 4.75, "CCSD(T)": 4.59}], "agreement": {"margin": 0.05, "all methods": {"on_each_member's_sign": {"agree": 4, "disagree": 0}, "on_each_pair's_order": {"agree": 6, "disagree": 0}}, "PBE0-D3(BJ) against ωB97M-V": {"on_each_member's_sign": {"agree": 4, "disagree": 0}, "on_each_pair's_order": {"agree": 6, "disagree": 0}, "mean_difference": -0.01, "mean_absolute_difference_as_percent_of_the_mean_size": 1.8, "mean_absolute_difference_in_changes_between_members_as_percent_of_their_mean_size": 8.5}, "r²SCAN-D4 against ωB97M-V": {"on_each_member's_sign": {"agree": 4, "disagree": 0}, "on_each_pair's_order": {"agree": 6, "disagree": 0}, "mean_difference": -0.03, "mean_absolute_difference_as_percent_of_the_mean_size": 2.3, "mean_absolute_difference_in_changes_between_members_as_percent_of_their_mean_size": 10.6}, "B2GP-PLYP-D3(BJ) against ωB97M-V": {"on_each_member's_sign": {"agree": 4, "disagree": 0}, "on_each_pair's_order": {"agree": 6, "disagree": 0}, "mean_difference": 0.238, "mean_absolute_difference_as_percent_of_the_mean_size": 6.1, "mean_absolute_difference_in_changes_between_members_as_percent_of_their_mean_size": 10.0}, "CCSD(T) against ωB97M-V": {"on_each_member's_sign": {"agree": 4, "disagree": 0}, "on_each_pair's_order": {"agree": 6, "disagree": 0}, "mean_difference": -0.0125, "mean_absolute_difference_as_percent_of_the_mean_size": 2.5, "mean_absolute_difference_in_changes_between_members_as_percent_of_their_mean_size": 11.0}}}]}